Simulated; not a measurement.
{"fragment": "Al(CH3)2Cl", "formula": "AlC2H6Cl", "covered_by": "CH3*, 7 in the cell, or 6.5 a nm²", "face": "RuAl(100)", "about": "Part of a network of reactions for the thermal atomic layer deposition of RuAl on itself. The slab was cut from the crystal at rev-vdW-DF2's lattice (a = 2.993 Å), and is 8.8 Å thick, with its lowest 57% of atoms held and Al outermost. In rev-vdW-DF2 it had the lowest surface energy of 8 endings of 5 low-index faces that aren't polar, each in its smallest cell, at chemical potentials midway between those of the film's equilibria with its two neighbouring solids. In rev-vdW-DF2's tests of this slab with Cl, CO and an adatom, a finer k-mesh than the energies' moved an energy of adsorption by up to 0.02 eV (0.9%), a wider cell (where the site was the same) by 0.02 eV (0.9%), and more held layers by 0.02 eV (1.2%), where the percentages are of those energies' mean size.", "method": "Plane-wave PAW DFT in our DFT code. rev-vdW-DF2 made the structures and vibrations, from starts that learned potentials proposed, and r²SCAN+rVV10, optB88-vdW and RPBE are single points on those structures. optB88-vdW is close kin to rev-vdW-DF2, so their agreement shows little. RPBE has no dispersion, so it binds large fragments too weakly, to the slab and to each other. A star marks what is adsorbed. Energies are electronic, with no zero-point energy unless they say so. PET-MAD ran with D3 dispersion. The slab is Al48Ru36, with its lowest 48 atoms held, in a cell of 1.07 nm² by 30 Å, with a dipole correction. Its k-mesh is 2×2 shifted for structures and 3×3 for energies, which are extrapolated from a Gaussian smearing of 0.2 eV. Each energy had a search for lower electronic states. rev-vdW-DF2's also tested for a magnet, and the other methods have spin only where it found one. In a bond or a structure the slab's atoms are marked (s) and the layer's (l), and z is from the slab's highest atom under the layer alone. Atoms count as bonded within 1.22 times the sum of their covalent radii plus 0.1 Å, and hollows of different stacking aren't told apart. Wavenumbers are with the slab held still, so by the reduced mass the stretch of a bond to one of its atoms is too low, by up to about half where that atom is much the lighter. The layer is held still too, so the stretch of a heavy atom's bond to one of its light atoms can be several times too low. The layer's copies are spectators, and whatever the equation names is added to them. Every structure has that same count, which stay whole on the slab but are arranged anew, and its energy is taken against the layer alone, as its own search arranged it, which needn't be the lowest way. What is added can squeeze the spectators into the rest of a small cell, which can cost more than on a wide face at this coverage. Only a metal atom that is added, bare or in a complex, may bond to spectators, and not if one of its ligands is their like. Any other bond to one counts as another species, and so as another step. Whether such a layer would form, or last at a process's temperature, isn't tested here.", "the_layer_alone_in_rev-vdW-DF2": {"copies_by_their_bonds": {"C to 1 Al": 7}}, "known_errors": ["Against 9 binding energies of H, O and small molecules on Ru, Rh and Ir, derived from measurements, the mean absolute error was 0.33 eV (29% of the mean size) in rev-vdW-DF2, 0.49 (43%) in r²SCAN+rVV10, 0.33 (29%) in optB88-vdW and 0.29 (25%) in RPBE. In rev-vdW-DF2, all of them were too strong. RPBE's error is mostly that of NH₃ and two alkanes, which it binds too weakly or not at all. In rev-vdW-DF2, 7 differences between them of over 0.2 eV (0.61 on average) were 25% off, and 100% had the right sign. So rev-vdW-DF2 missed our pass mark (0.2 eV and 25%, with differences under 50% off and 85% right in sign). Trends between faces are barely tested. No measured case had a halogen, a precursor or a large ligand, or was on Mo or a compound.", "In all 26 whole reactions that were checked against tabulated enthalpies (of metal halides, carbonyls and RuO₄), all four methods put the way from the gaseous precursor to the film too far uphill, by a mean 1.6 to 1.9 eV a molecule (47% to 57% of the mean size). Their spread doesn't show this error, and how it's shared among the steps is unknown.", "That check is of clean faces. Among spectators only two values were checked, water's binding among O on Ru and CO's barrier to burning among O on Rh (with 0.44 of a layer, against the measured 0.5), and the mean absolute error was 0.18 eV (20% of the mean size) in rev-vdW-DF2, 0.33 (37%) in r²SCAN+rVV10, 0.18 (21%) in optB88-vdW and 0.27 (30%) in RPBE. These are too few for a pass.", "A lower arrangement may exist. A fragment that is no step's reactant has seldom had such a start.", "Of 161 random states and tops on covered faces, a search twice as long from another seed found one lower by over 0.1 eV for 29 (18%), by 1.12 eV at most, and only a higher one for 25. It found one for 1 of the 2 that had none.", "In 14 random cases with no spin in the narrower cells, VASP's r²SCAN+rVV10 gave the saddles' heights over their two ends within 0.008 eV of this program's on average (1.0% of their mean size), and 0.04 eV at worst."], "search": "The learned potential PET-MAD relaxed 56 starts, and then 32 changes to the lowest. The starts brought the free molecule down onto the layer or into a hole in it, or took its poses from the clean face, so a lower form may lie behind a barrier. Some were set aside, as it bonded to a spectator (29 starts). Another learned potential relaxed the lowest again. DFT relaxed 6 of the proposed structures.", "reaction": "Al(CH3)2Cl(g) → Al(CH3)2Cl*", "its_energy_eV": {"covered": {"rev-vdW-DF2": -0.49, "r²SCAN+rVV10": -0.57, "optB88-vdW": -0.62, "RPBE": 0.14, "range": "0.76 eV, 167% of their mean size (0.13 eV without RPBE)", "signs": "differ, but only by RPBE's"}, "clean": {"rev-vdW-DF2": -1.77, "r²SCAN+rVV10": -1.95, "optB88-vdW": -1.79, "RPBE": -0.88}}, "rise_from_the_clean_face_eV": {"rev-vdW-DF2": 1.29, "r²SCAN+rVV10": 1.38, "optB88-vdW": 1.17, "RPBE": 1.02, "range": "0.36 eV, 30% of their mean size (0.21 eV without RPBE)", "signs": "agree"}, "entrance": {"about": "A rough estimate of what it costs to get through the layer. PET-MAD pressed the molecule through the layer onto the slab and lifted it off in several ways, and DFT relaxed only the highest point of the lowest one or two, with the height of its centre held and springs that keep its bonds from stretching far, which can raise it. A point whose layer then moved by over 0.8 Å is passed over, so the easiest way in may be lower. It lay 4.0 Å from the slab. That is no saddle, it includes any rearranging of the layer, and the factor has no entropy. The layer moved by up to 0.3 Å in that relaxation, so a point further in may lie higher.", "above_the_free_molecule_eV": {"rev-vdW-DF2": 0.3, "r²SCAN+rVV10": 0.29, "optB88-vdW": 0.2, "RPBE": 0.95, "range": "0.75 eV, 172% of their mean size (0.10 eV without RPBE)", "signs": "agree"}, "°C": [200, 300, 400], "log10_Boltzmann_factor": {"rev-vdW-DF2": [-3.2, -2.7, -2.3], "r²SCAN+rVV10": [-3.1, -2.6, -2.2], "optB88-vdW": [-2.1, -1.7, -1.5], "RPBE": [-10.1, -8.4, -7.1], "range": [8.0, 6.7, 5.6], "range_without_RPBE": [1.1, 1.0, 0.8]}}, "in_rev-vdW-DF2": {"bonded": "it lies clear of the slab", "bonded_on_the_clean_face": "Al to 4 Al and 1 Ru; C to 1 Al; Cl to 1 Al", "bonds_to_the_slab_Å": "none, and the nearest contact is 4.48 Å", "own_bonds_Å": {"Al1–C2": 1.96, "Al1–C6": 1.96, "Al1–Cl10": 2.15}, "bader_charge_e": -0.02, "bader_charges_e": {"Al1": 2.27, "C2": -0.72, "C6": -0.71, "Cl10": -0.83}, "work_function_eV": {"the_layer_alone": 5.05, "with_it": 5.61}, "wavenumbers_cm-1": "27 35 37 63 89 106 122 126 159 163 177 420 576 581 619 671 692 720 1183 1189 1395 1403 1405 1409 2923 2926 2991 2995 3000 3006", "to_the_nearest_spectators_Å": ["H8–H(l) 2.41", "H5–H(l) 2.47", "H4–H(l) 2.61"], "structure_Å": "Al1 0.00 0.00 4.61; C2 -1.35 1.39 4.91; H3 -1.61 1.44 5.98; H4 -0.98 2.39 4.63; H5 -2.28 1.20 4.36; C6 -0.36 -1.92 4.51; H7 0.40 -2.46 3.93; H8 -1.35 -2.15 4.08; H9 -0.35 -2.37 5.52; Cl10 2.01 0.53 5.13; H(l) -2.41 -3.01 2.09; H(l) -2.78 -0.24 2.41; H(l) -0.77 3.74 2.40"}, "notes": ["Al(CH3)2Cl* is bound differently on the clean face (Al to 4 Al and 1 Ru; C to 1 Al; Cl to 1 Al), so the two faces' values are of unlike states."], "doubts": ["Some of these results are doubtful; see the notes after them."], "notes_on_the_results": {"doubts": ["In rev-vdW-DF2 1 of 6 starts of Al(CH3)2Cl* didn't stay as they were. The lowest of those bonded to a spectator, or changed or pushed off one, 0.19 eV below the given state, which may be short-lived."]}, "run_times": ["a search for a fragment's layers with the learned potential PET-MAD (140 atoms): 3,608 s on 16 vCPUs (AMD EPYC).", "anneals by molecular dynamics, and relaxations with a learned potential, and not DFT (112 atoms): 121 s on one shared H100.", "relaxations with a learned potential, and not DFT, 2 runs (112 to 122 atoms): 1 s each on one shared H100.", "rev-vdW-DF2 relaxation of a slab in our DFT code, 10 runs (112 to 122 atoms): 65 to 644 s each on 16 vCPUs (AMD EPYC, Intel Xeon).", "rev-vdW-DF2 single point on a slab in our DFT code, with a search for lower electronic states, 5 runs (112 to 122 atoms): 34 to 473 s each on 16 vCPUs (AMD EPYC).", "a search for a fragment's poses with the learned potential PET-MAD (94 atoms): 673 s on 16 vCPUs (AMD EPYC).", "a search for a fragment's poses among spectators with the learned potential PET-MAD (122 atoms): 1,350 s on 16 vCPUs (Intel Xeon).", "r²SCAN+rVV10 single point on a slab in our DFT code, with a search for lower electronic states, 3 runs (112 to 122 atoms): 139 to 771 s each on 16 vCPUs (AMD EPYC, Intel Xeon).", "optB88-vdW single point on a slab in our DFT code, with a search for lower electronic states, 3 runs (112 to 122 atoms): 68 to 150 s each on 16 vCPUs (AMD EPYC, Intel Xeon).", "RPBE single point on a slab in our DFT code, with a search for lower electronic states, 3 runs (112 to 122 atoms): 54 to 133 s each on 16 vCPUs (Intel Xeon).", "rev-vdW-DF2 force constants of an adsorbate by finite differences in our DFT code, 2 runs (122 atoms): 400 to 869 s each on 16 vCPUs (AMD EPYC, Intel Xeon).", "rev-vdW-DF2 relaxation with a molecule's height held in our DFT code, with the learned potential PET-MAD choosing the steps (122 atoms): 371 s on 16 vCPUs (Intel Xeon)."]}